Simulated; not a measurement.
{"formula": "CuAlGeS4", "space_group": "I-4", "property": "point defect", "of": {"defect": "Al on Ge's site"}, "method": {"name": "HSE06 supercell at one k-point, with the atoms held where r²SCAN left them after a search in PBEsol, and corrected for its size", "program": "VASP 6.6.1, with our DFT code for the band gap and the permittivities, and pydefect 0.10.1 for the correction", "known_error": "This sort of defect wasn't checked systematically, but donors' levels deeper than 0.1 eV were 0.3 eV from measured ones on average, and anion vacancies' 0.5 eV; it binds localised holes less deeply than our study in r²SCAN, by up to 2 eV in the widest gaps."}, "notes": ["Charges from +1 to −1 were calculated, in a supercell of 56 atoms whose images lie 10.7 Å apart. There, at one mean-value k-point, away from Γ, VASP relaxed ten defect structures with PBEsol, and then, with r²SCAN, the best at each charge that the defect held. A relaxation stops, often at its first step in the second functional, once it is predicted to gain under 4 meV more in the first or 8 meV in the second, and that gain is counted. One that runs out of steps may have up to 50 meV left. The size correction (after Kumagai and Oba) uses a static permittivity of 7.8 to 9.2 by axis.", "Only the nearest neighbours are listed, so longer bonds may be left out.", "The remaining notes are on the crystal's structure and ground state.", "r²SCAN puts Cu's and Ag's filled d levels too high, so such a compound's gap is typically 0.6 to 1.1 eV too narrow, and can close."], "caution": "Some of these results are doubtful; see the notes after them.", "structure": {"cell": {"a": 5.338, "c": 10.031}, "sites": [["Cu", "2a", 0, 0, 0], ["Al", "2b", 0, 0, 0.5], ["Ge", "2c", 0, 0.5, 0.25], ["S", "8g", 0.2452, 0.2498, 0.3719]], "relaxed_in": "r²SCAN", "starting_structure": "a calculated one, made by putting other elements into a structure from the Materials Project or the Crystallography Open Database and relaxing it with the learned potential PET-OMat"}, "values": {"host_band_gap_eV": 2.97, "stable_charges": [0, -1], "further_charges_may_be_stable": true, "transition_levels": [{"charges": "0/-1", "above_valence_band_eV": 0.49, "below_conduction_band_eV": 2.48}]}, "ground_state": {"method": "r²SCAN", "program": "our DFT code", "energy_above_hull_meV_per_atom": 0, "magnetic_order": "none"}, "notes_on_the_results": {"notes": ["VASP then ran HSE06 on three of the defect's structures and on the perfect cell, with the atoms held. Those are the states that were stable in r²SCAN or might become so, and the hybrid hasn't tested any other charge. The valence-band top is the perfect cell's highest level, moved by r²SCAN's step from its k-point to the true top, and the gap of 3.0 eV is HSE06's by our DFT code.", "As the Fermi level rises through the gap, the defect's charge goes from 0 to −1. (0/−1) lies 0.49 eV above the valence-band top and 2.48 eV below the conduction-band bottom. No positive state was found to be stable in the gap (but no starting structure put a second hole into the first one's distortion).", "Counting from the valence-band top, the study from r²SCAN's energies, in the same gap, has (0/−1) at 0.65 eV. That study's energy at a charge of 0 isn't plain r²SCAN's, whose self-interaction tends to spread a carrier. The trapped hole's energy is taken from its orbital, as calculated in the same structure without that carrier.", "At a charge of −1, it has 4 S at 2.24 Å, where Ge had 4 S at 2.23 Å. At a charge of 0, with one unpaired electron and 54% of the atoms' spin on one Cu, it has 4 S at 2.24 to 2.29 Å, where Ge had 4 S at 2.23 Å.", "With self-interaction taken out, the study in r²SCAN traps a hole 0.65 eV from the valence-band top, at a charge of 0. Methods can differ by half an eV or more on such a carrier, even on one structure.", "HSE06 often makes so wide a gap too narrow, by a few tenths of an eV or, in the widest, by over 2 eV, so levels may lie further from one edge or both than is given, and one just inside the true gap may be missed."]}, "run_times": {"this_property": ["Our DFT code, r²SCAN single point (7 atoms, 75 k-points): 5 s on 4 vCPUs (AMD EPYC).", "Our DFT code, HSE06 single point with band energies (7 atoms, 75 k-points, bands at 5 k-points): 46 s on 16 vCPUs (AMD EPYC).", "Our DFT code, r²SCAN single point with band energies (7 atoms, 128 k-points, bands at 4 k-points): 8 s on 4 vCPUs (Intel Xeon).", "Our DFT code, r²SCAN DFPT Γ-point phonons, permittivity and Born charges with their ground state (7 atoms, 5×5×5 k-mesh, further k-points of its own for the field's response): 20 s on 16 vCPUs (AMD EPYC).", "pydefect, finite-size charge corrections, 14 runs: 2 to 3 s each on 4 vCPUs (AMD EPYC), summing to 34 s.", "Its runs, timed or not, include those on the perfect crystal, and the semilocal search for the defect's structures."]}}